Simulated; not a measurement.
{"formula": "CdTe", "space_group": "F-43m", "property": "the elastic constants, and the bulk, shear and Young's moduli, in a hybrid", "method": {"name": "small strains in a hybrid, starting from the crystal as relaxed in B3LYP", "program": "dft", "run_in": "B3LYP", "as_run": ["The DFT code strained the relaxed crystal in B3LYP. Its stresses are corrected for a coarse k-mesh by runs of r²SCAN."], "in_general": "The crystal is strained slightly along each independent direction, in the hybrid that relaxed it and its own magnetic order. Each cell's atoms are relaxed on a coarse k-mesh, and r²SCAN's change of stress on a fine one corrects for that, except in a magnetic or correlated insulator, or where a strain nearly closes r²SCAN's gap. The moduli are Hill's means at 0 K. The DFT code relaxes the crystal and each strained cell's atoms, and gives the stresses. Our own scripts combine them and fit the constants."}, "notes": ["The DFT code strained the relaxed crystal in B3LYP. Its stresses are corrected for a coarse k-mesh by runs of r²SCAN."], "values": {"bulk_modulus_in_GPa": 34, "shear_modulus_in_GPa": 15, "Young's_modulus_in_GPa": 39}, "structure": {"cell": {"a": 6.681}, "sites": [["Cd", "4a", 0, 0, 0], ["Te", "4c", 0.25, 0.25, 0.25]], "relaxed_in": "B3LYP", "starting_structure": "a measured one from the Crystallography Open Database"}, "notes_on_the_results": {"notes": ["Elastic constants in GPa (atoms relaxed under strains of about 1%): C₁₁ = 46.6, C₁₂ = 27.9, C₄₄ = 20.3.", "A polycrystal, by Hill's mean: bulk modulus 34.1 GPa, shear modulus 14.9 GPa, Young's modulus 39.0 GPa, Poisson's ratio 0.31.", "Held at the hybrid's lattice and not its own, and with its atoms relaxed, r²SCAN gives a bulk modulus of 30.8 GPa and a shear modulus of 14.4 GPa."]}, "run_times": {"this_calculation": ["r²SCAN relaxation in a fixed cell for the elastic constants, 3 runs (2 atoms, 9×9×9 k-mesh): from 7 s (1 step) to 43 s (3 steps) on 4 vCPUs, summing to 72 s.", "B3LYP relaxation in a fixed cell for the elastic constants, 2 runs (2 atoms, 5×5×5 k-mesh, 1 step): 18 to 20 s each on 16 vCPUs (AMD EPYC).", "r²SCAN single point for the elastic constants, 4 runs (2 atoms): from 2 s (5×5×5 k-mesh) to 12 s (9×9×9 k-mesh) on 4 vCPUs, summing to 28 s.", "Together these used 17 vCPU-minutes."]}}